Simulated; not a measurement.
{"formula": "Na3Rh(NO2)6", "space_group": "R-3m", "property": "orbital make-up of the electronic states", "method": {"name": "r²SCAN, with Löwdin's projections of the states", "program": "our DFT code", "known_error": "In our tests on 61 crystals, our DFT code and VASP agreed within 0.05 eV on a centre and 1 point on a share nine times in ten, but another choice of orbitals often changes a share by 10 to 60% of itself, and typically moves a centre by 0.1 eV, or by 0.3 for an early metal's d and 0.7 for a metal's p."}, "notes": ["Our DFT code projects the states on free atoms' orbitals, made orthogonal by Löwdin's method, and our own script averages over energy, so counts and shares are approximate.", "A shell's centre is the mean energy of the middle 80% of its filled states, over all its element's atoms, and its marks are the means around their 10% and 90% points. Its count includes its share of the bonds, so a formally empty shell has one too.", "What a shell has below the lowest energy that is counted, as in the 2s bands of N, O and F, is left out, so its count can be short.", "Energies are from the valence-band top, and states are counted down to −12 eV. A shell may have gaps between its marks, so its centre is a mean and needn't be a level. Weight in a distant band can pull a mark far out, and the centre too.", "The shares of the highest filled and the lowest empty state are means over any states that are degenerate with them. Those within 0.3 eV can differ, since a flatter band nearby can outweigh that state.", "The rest of the states lies in shells that aren't named, such as most elements' outer s, or in no orbital, as between the atoms. Most metals' empty p shells aren't projected on, so their neighbours' counts and shares take in part of that weight.", "The remaining notes are on the crystal's structure and ground state.", "In our tests on compounds of Rh, Ir, Pd, Pt or Au with oxygen or a halogen, the gap in r²SCAN was typically 30 to 50% narrower than HSE06's, which may itself be too wide."], "values": {"filled_shells": {"Rh 4d": {"electrons_per_atom": 7.7, "centre_eV": -2.05, "lower_mark_eV": -7.0, "upper_mark_eV": -0.8}, "N 2p": {"electrons_per_atom": 2.5, "centre_eV": -7.22, "lower_mark_eV": -9.4, "upper_mark_eV": -4.3}, "O 2p": {"electrons_per_atom": 4.5, "centre_eV": -3.66, "lower_mark_eV": -8.3, "upper_mark_eV": -0.7}}, "shares_within_0.3_eV_of_the_valence_band_top_percent": {"O 2p": 72, "N 2p": 15, "Rh 4d": 1, "the rest": 12}, "shares_within_0.3_eV_of_the_conduction_band_bottom_percent": {"O 2p": 51, "N 2p": 43, "Rh 4d": 1, "the rest": 4}, "shares_of_the_highest_filled_state_percent": {"O 2p": 73, "N 2p": 16, "the rest": 12}, "shares_of_the_lowest_empty_state_percent": {"O 2p": 51, "N 2p": 45, "the rest": 4}}, "structure": {"cell": {"a": 7.945, "c": 14.718}, "sites": [["Na", "3a", 0, 0, 0], ["Na", "6c", 0, 0, 0.2328], ["Rh", "3b", 0, 0, 0.5], ["N", "18h", 0.1259, 0.8741, 0.5773], ["O", "18h", 0.1244, 0.8756, 0.6607], ["O", "18h", 0.1283, 0.8717, 0.1291]], "relaxed_in": "r²SCAN", "starting_structure": "a measured one from the Crystallography Open Database"}, "ground_state": {"method": "r²SCAN", "program": "our DFT code", "energy_above_hull_meV_per_atom": 65, "magnetic_order": "none"}, "run_times": {"this_property": ["Our DFT code, r²SCAN single point with density of states (22 atoms, 4×4×4 k-mesh, 9×9×9 k-mesh for the density of states): 15 s on 16 vCPUs (AMD EPYC)."]}}